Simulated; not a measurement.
{"formula": "MgPd4Ag", "space_group": "C2/m", "property": "electric field gradients and quadrupole couplings", "method": {"name": "r²SCAN", "program": "our DFT code", "known_error": "In our tests on 74 crystals, 83 quadrupole couplings of various elements lay typically 10% from the measured ones, and within 25% four times in five, though small ones can be far off."}, "notes": ["The gradients are for atoms at rest. Vzz is the tensor's principal value of largest size. A coupling is the size of eQVzz/h, for the isotope's tabulated quadrupole moment Q (Stone, IAEA, INDC(NDS)-0833, 2021). A site's number counts its element's sites in the structure's order."], "caution": "Some of these results are doubtful; see the notes after them.", "values": {"sites": {"Mg": {"Vzz_1e21_V_per_m2": 0.71, "asymmetry": 0.48, "Vzz_axis": "along c (towards a neighbouring Ag)", "isotope": "25Mg", "quadrupole_coupling_size_MHz": 3.44, "highest_NQR_line_MHz": 0.99}, "Pd1": {"Vzz_1e21_V_per_m2": -1.48, "asymmetry": 0.16, "isotope": "105Pd", "quadrupole_coupling_size_MHz": 23.7, "highest_NQR_line_MHz": 7.06}, "Pd2": {"Vzz_1e21_V_per_m2": 1.16, "asymmetry": 0.36, "isotope": "105Pd", "quadrupole_coupling_size_MHz": 18.5, "highest_NQR_line_MHz": 5.43}, "Ag": {"Vzz_1e21_V_per_m2": 7.31, "asymmetry": 0.21}}}, "structure": {"cell": {"a": 7.446, "b": 4.601, "c": 5.494, "beta": 95.63}, "sites": [["Mg", "2a", 0, 0, 0], ["Pd", "4i", 0.3325, 0, 0.8443], ["Pd", "4i", 0.3337, 0, 0.3412], ["Ag", "2c", 0, 0, 0.5]], "relaxed_in": "r²SCAN", "starting_structure": "a calculated one from the Alexandria database"}, "ground_state": {"method": "r²SCAN", "program": "our DFT code", "energy_above_hull_meV_per_atom": 79, "magnetic_order": "none"}, "notes_on_the_results": {"notes": ["The gradient at Pd1 and Pd2 is what is left of large parts that cancel. In our repeats of gradients over 0.3 × 10²¹ V/m² that passed our other checks, our DFT code's and VASP's sizes differed by over a quarter at 3 of 36 sites of Pd and 12 of 55 of Pt.", "At Pd1, Pd2 and Ag, a coarser mesh of k-points may change the gradient by up to a quarter, or by 0.04 × 10²¹ V/m² where it is small."]}, "run_times": {"this_property": ["Our DFT code, r²SCAN single point with electric field gradients, 2 runs (6 atoms): 8 s (2,025 k-points) and 19 s (4,224 k-points) on 16 vCPUs (AMD EPYC)."]}}